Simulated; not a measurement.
{"formula": "C31H32BrN3O3", "space_group": "P1", "property": "relaxed structure and formation energy", "method": {"name": "r²SCAN+rVV10", "program": "dft", "known_error": "On molecular and organic crystals with hydrogen in our tests, none with a Hubbard U, it put 14 formation energies 0.1 eV per atom below their measured enthalpies, and made volumes 5% too small, on average. Its competing phases and elements may have used any of our builds. Put on one zero, their energies agreed within 0.13 meV per atom in nine of ten, but about one magnetic run in fifty ended in another state."}, "notes": ["The hull is built from a list of measured and predicted phases of these elements, in the same method. Most of those were relaxed by a learned potential and then loosely by DFT, which in a few left the potential's cell as it was.", "The formation energy leaves out zero-point energy, which matters with so much hydrogen.", "The cohesive energy is relative to free atoms, and not to free molecules.", "An organic compound can lie far above the hull and still keep, since its bonds change only over high barriers.", "The groups are judged by their atoms' distances, and leave out bonds to metals.", "A label such as C1 counts that element's sites, in the structure's order.", "The formation energy is relative to graphite, H₂ molecules, O₂ molecules, N₂ molecules and solid Br₂.", "Our list of phases has no other structure of this formula, so none was compared.", "In a crystal of molecules, the gap in r²SCAN+rVV10 was typically 35 to 45% narrower than by G₀W₀ in our tests."], "values": {"formation_energy_eV_per_atom": -0.099, "energy_above_hull_meV_per_atom": 206, "cohesive_energy_eV_per_atom": 4.93, "band_gap_eV": 3.18, "gap_is_direct": true, "least_direct_gap_eV": 3.18, "density_g_per_cm3": 1.47, "volume_Å3_per_atom": 9.29, "magnetic_order": "none", "covalent_groups_of_non_metals_per_formula_unit": {"C31H32BrN3O3": 1}, "dimensions_of_bonding": 0, "is_polar": true, "nearest_neighbours_Å": {"C–H": 1.08, "C–O": 1.23, "C–N": 1.31, "C–C": 1.36, "C–Br": 1.91}, "neighbours": {"C1": "3 H at 1.09 Å and 1 O at 1.44 Å", "C2, C9 and C11": "2 H at 1.09 to 1.11 Å (107 to 108° apart), 1 N at 1.45 to 1.46 Å and 1 C at 1.51 to 1.53 Å (N–C–C 109 to 112°)", "C3 and C10": "1 H at 1.09 Å, 1 N at 1.48 to 1.49 Å and 2 C at 1.51 to 1.52 Å", "C4": "3 H at 1.09 Å and 1 C at 1.52 Å", "C5 and C30": "2 H at 1.09 to 1.10 Å (109° apart), 1 O at 1.42 Å and 1 C at 1.51 to 1.52 Å (O–C–C 111°)", "C6 and C8": "1 N at 1.31 to 1.36 Å, 1 O at 1.23 to 1.34 Å and 1 C at 1.44 to 1.53 Å", "C7, C15, C16 and C31": "3 C at 1.36 to 1.52 Å", "C12, C13, C17, C18, C19, C20, C21, C22, C23, C25, C26, C27, C28 and C29": "1 H at 1.08 to 1.09 Å and 2 C at 1.36 to 1.42 Å (C–C–C 119 to 121°)", "C14": "1 N at 1.36 Å and 2 C at 1.41 and 1.42 Å", "C24": "2 C at 1.37 and 1.40 Å (122° apart) and 1 Br at 1.91 Å", "H1, H2, H3, H4, H5, H6, H7, H8, H9, H10, H11, H12, H13, H14, H15, H16, H17, H18, H19, H20, H21, H22, H23, H24, H25, H26, H27, H28, H29, H30, H31 and H32": "1 C at 1.08 to 1.11 Å", "O1 and O3": "2 C at 1.34 to 1.44 Å (110 to 117° apart)", "O2": "1 C at 1.23 Å", "N1 and N2": "3 C at 1.36 to 1.49 Å", "N3": "2 C at 1.31 and 1.36 Å (118° apart)", "Br": "1 C at 1.91 Å"}, "lowest_mixture_of_other_formulas": [{"formula": "C", "share_of_atoms": 0.386}, {"formula": "CH4", "space_group": "I-43m", "share_of_atoms": 0.286, "formation_energy_eV_per_atom": -0.258, "structure_is_from": "the Materials Project"}, {"formula": "NH3·H2O", "space_group": "Pbca", "share_of_atoms": 0.2, "formation_energy_eV_per_atom": -0.675}, {"formula": "NH4Br", "space_group": "P-43m", "share_of_atoms": 0.086, "formation_energy_eV_per_atom": -0.6, "structure_is_from": "the Materials Project"}, {"formula": "H2O", "space_group": "R-3", "share_of_atoms": 0.043, "formation_energy_eV_per_atom": -1.067, "structure_is_from": "the Materials Project"}], "energy_above_that_mixture_meV_per_atom": 206}, "structure": {"cell": {"a": 7.707, "b": 9.279, "c": 9.648, "alpha": 90.07, "beta": 102.97, "gamma": 104.33}, "sites": [["C", "1a", 0, 0, 0], ["C", "1a", 0.0068, 0.2516, 0.4718], ["C", "1a", 0.0964, 0.6088, 0.1713], ["C", "1a", 0.1441, 0.6937, 0.4907], ["C", "1a", 0.1496, 0.3017, 0.7657], ["C", "1a", 0.1681, 0.8165, 0.0071], ["C", "1a", 0.2018, 0.6804, 0.0638], ["C", "1a", 0.2332, 0.4127, 0.2879], ["C", "1a", 0.2714, 0.2931, 0.6646], ["C", "1a", 0.2883, 0.6571, 0.4219], ["C", "1a", 0.3069, 0.3461, 0.4268], ["C", "1a", 0.3314, 0.628, 0.0186], ["C", "1a", 0.3748, 0.9241, 0.3462], ["C", "1a", 0.3869, 0.8439, 0.8771], ["C", "1a", 0.4183, 0.7888, 0.3753], ["C", "1a", 0.4266, 0.707, 0.9209], ["C", "1a", 0.4835, 0.9266, 0.7832], ["C", "1a", 0.4863, 0.0326, 0.2827], ["C", "1a", 0.5572, 0.6547, 0.8675], ["C", "1a", 0.5792, 0.7669, 0.3453], ["C", "1a", 0.5851, 0.2777, 0.0099], ["C", "1a", 0.6103, 0.8747, 0.7309], ["C", "1a", 0.6117, 0.367, 0.1329], ["C", "1a", 0.6438, 0.7377, 0.7731], ["C", "1a", 0.6439, 0.0085, 0.2503], ["C", "1a", 0.6919, 0.8753, 0.2836], ["C", "1a", 0.723, 0.3001, 0.9347], ["C", "1a", 0.7761, 0.4744, 0.1818], ["C", "1a", 0.8863, 0.4092, 0.9832], ["C", "1a", 0.8891, 0.2564, 0.5774], ["C", "1a", 0.9159, 0.4954, 0.1082], ["H", "1a", 0.0089, 0.1348, 0.451], ["H", "1a", 0.065, 0.5905, 0.5238], ["H", "1a", -0.0149, 0.0035, 0.8852], ["H", "1a", 0.0577, 0.6997, 0.2181], ["H", "1a", 0.1118, 0.0929, 0.0546], ["H", "1a", 0.0492, 0.7466, 0.4203], ["H", "1a", 0.1459, 0.4187, 0.7788], ["H", "1a", 0.211, 0.7691, 0.5848], ["H", "1a", 0.2007, 0.2627, 0.8698], ["H", "1a", 0.2506, 0.944, 0.3685], ["H", "1a", 0.2816, 0.177, 0.6532], ["H", "1a", 0.3114, 0.2331, 0.3957], ["H", "1a", 0.3705, 0.6011, 0.4997], ["H", "1a", 0.3626, 0.5256, 0.0575], ["H", "1a", 0.4098, 0.3644, 0.707], ["H", "1a", 0.4484, 0.408, 0.4765], ["H", "1a", 0.4467, 0.1348, 0.2552], ["H", "1a", 0.4527, 0.031, 0.7507], ["H", "1a", 0.4593, 0.1899, 0.9748], ["H", "1a", 0.5027, 0.3529, 0.1893], ["H", "1a", 0.5883, 0.5509, 0.9017], ["H", "1a", 0.6129, 0.6611, 0.3675], ["H", "1a", 0.684, 0.9382, 0.6584], ["H", "1a", 0.7071, 0.2317, 0.8394], ["H", "1a", 0.7279, 0.0927, 0.1986], ["H", "1a", 0.7531, 0.18, 0.5401], ["H", "1a", 0.8142, 0.8552, 0.2577], ["H", "1a", 0.7976, 0.5421, 0.2791], ["H", "1a", 0.872, 1.0041, 1.0278], ["H", "1a", 0.8728, 0.37, 0.5893], ["H", "1a", 0.9459, 0.2925, 0.3709], ["H", "1a", 0.9934, 0.4249, 0.9252], ["O", "1a", 0.0338, 0.8609, 0.0488], ["O", "1a", 0.1958, 0.3381, 0.1746], ["O", "1a", 0.9678, 0.2111, 0.7126], ["N", "1a", 0.1929, 0.3446, 0.5278], ["N", "1a", 0.2047, 0.5507, 0.2954], ["N", "1a", 0.2578, 0.8966, 0.922], ["Br", "1a", 0.8163, 0.6667, 0.6961]], "relaxed_in": "r²SCAN+rVV10", "before_relaxation": {"source": "a measured one from the Crystallography Open Database", "space_group": "P1", "cell": {"a": 7.87, "b": 9.456, "c": 9.802, "alpha": 90.54, "beta": 100.56, "gamma": 104.62}, "sites": [["C", "1a", 0, 0, 0], ["C", "1a", 0.006, 0.2589, 0.469], ["C", "1a", 0.0864, 0.6131, 0.1657], ["C", "1a", 0.1288, 0.6986, 0.4763], ["C", "1a", 0.1478, 0.2921, 0.7503], ["C", "1a", 0.1614, 0.8164, 0.0013], ["C", "1a", 0.1935, 0.6834, 0.0587], ["C", "1a", 0.2184, 0.4215, 0.2754], ["C", "1a", 0.2642, 0.2967, 0.6427], ["C", "1a", 0.2709, 0.6624, 0.4081], ["C", "1a", 0.2968, 0.358, 0.4106], ["C", "1a", 0.323, 0.6341, 0.0123], ["C", "1a", 0.3682, 0.9242, 0.3415], ["C", "1a", 0.3771, 0.8411, 0.8694], ["C", "1a", 0.4025, 0.7902, 0.3636], ["C", "1a", 0.4185, 0.7086, 0.9155], ["C", "1a", 0.4707, 0.9204, 0.7743], ["C", "1a", 0.4772, 0.0327, 0.277], ["C", "1a", 0.5482, 0.6598, 0.8621], ["C", "1a", 0.5599, 0.7682, 0.3339], ["C", "1a", 0.59, 0.2903, 0.007], ["C", "1a", 0.5986, 0.8711, 0.7227], ["C", "1a", 0.6141, 0.3739, 0.1291], ["C", "1a", 0.6342, 0.7391, 0.7665], ["C", "1a", 0.6415, 0.0089, 0.2514], ["C", "1a", 0.6747, 0.8764, 0.2776], ["C", "1a", 0.7276, 0.31, 0.9348], ["C", "1a", 0.772, 0.4778, 0.1778], ["C", "1a", 0.8873, 0.4185, 0.9835], ["C", "1a", 0.8974, 0.2558, 0.5796], ["C", "1a", 0.9104, 0.499, 0.1044], ["H", "1a", 0.0105, 0.1602, 0.4455], ["H", "1a", 0.0406, 0.6101, 0.4856], ["H", "1a", 0.0461, 0.0221, 0.9163], ["H", "1a", 0.049, 0.6931, 0.2056], ["H", "1a", 0.0588, 0.077, 0.0701], ["H", "1a", 0.0727, 0.7629, 0.4201], ["H", "1a", 0.1423, 0.3908, 0.773], ["H", "1a", 0.1827, 0.7457, 0.5666], ["H", "1a", 0.2008, 0.2539, 0.8345], ["H", "1a", 0.2696, 0.9434, 0.3702], ["H", "1a", 0.2768, 0.1992, 0.6244], ["H", "1a", 0.3075, 0.2607, 0.3889], ["H", "1a", 0.3401, 0.6131, 0.4763], ["H", "1a", 0.3487, 0.5487, 0.046], ["H", "1a", 0.3823, 0.3602, 0.6778], ["H", "1a", 0.4159, 0.419, 0.4476], ["H", "1a", 0.4439, 0.1177, 0.2514], ["H", "1a", 0.4462, 0.0077, 0.7453], ["H", "1a", 0.4819, 0.2217, 0.9742], ["H", "1a", 0.5221, 0.3596, 0.1791], ["H", "1a", 0.5762, 0.5737, 0.8913], ["H", "1a", 0.5881, 0.6796, 0.3521], ["H", "1a", 0.6602, 0.9248, 0.6597], ["H", "1a", 0.7153, 0.2522, 0.8546], ["H", "1a", 0.7236, 0.0823, 0.2177], ["H", "1a", 0.7783, 0.1926, 0.5472], ["H", "1a", 0.7782, 0.8583, 0.2568], ["H", "1a", 0.7859, 0.5336, 0.2597], ["H", "1a", 0.8737, 0.9917, 0.9816], ["H", "1a", 0.8859, 0.3537, 0.5979], ["H", "1a", 0.9502, 0.2972, 0.386], ["H", "1a", 0.9782, 0.4355, 0.9323], ["O", "1a", 0.0328, 0.8615, 0.0486], ["O", "1a", 0.1871, 0.3491, 0.1675], ["O", "1a", 0.9761, 0.2053, 0.7024], ["N", "1a", 0.1858, 0.3498, 0.5168], ["N", "1a", 0.1899, 0.5572, 0.2865], ["N", "1a", 0.2506, 0.8957, 0.9156], ["Br", "1a", 0.7979, 0.6726, 0.6913]]}}, "measured": ["Measured at 298 K: a = 7.870 Å, b = 9.456 Å, c = 9.802 Å, α = 90.54°, β = 100.56° and γ = 104.62° (Cai et al., Acta Crystallographica E, 2009; COD 2222922). The relaxed volume is 6.1% smaller. In the measured cell, the relaxed fractional coordinates put every atom but H within 0.18 Å of its measured place, and every H within 0.58 Å. A measured place of H is often rough, above all where it was found with X-rays, which hardly see H and put it too near the atom that it is bonded to. One C atom's nearest O in the measured crystal lies at 1.21 Å, and in the relaxed one those two lie 1.23 Å apart. Either the calculation or the measurement may be at fault, since published coordinates are often much less sure than the cell."], "notes_on_the_results": {"notes": ["DFT reaches this structure both by itself and after a learned potential has taken the relaxation's first steps. No distortion of lower symmetry was looked for, except any that an order of spins or orbitals brings, so the crystal may be unstable against one.", "Its volume ends 6% smaller than in the measured structure from which it began. The calculation leaves out thermal and zero-point expansion.", "The strongest bonds, judged by their lengths, form separate C₃₁H₃₂O₃N₃Br groups, and the shortest contact between those is H–H at 2.04 Å. Between atoms other than H it is C–O at 3.27 Å.", "No moments survive from a start with parallel spins.", "The band gap is direct, at the zone-boundary point k = (0.5, 0, −0.5). The valence bands are as high at the zone-boundary point k = (0.5, −0.5, 0), to within 0.01 eV. Here k is in the reciprocal axes of the conventional cell."]}, "run_times": {"relaxation_and_ground_state": ["The learned potential PET-MAD, first guess at the structure, which DFT may not use (70 atoms): 65 s on 4 vCPUs (Intel Xeon).", "r²SCAN+rVV10 single point, 2 runs (70 atoms, 18 k-points, spin-polarised): 35 to 40 s each on 16 vCPUs (Intel Xeon).", "r²SCAN+rVV10 relaxation, 3 runs (70 atoms): from 35 s (18 k-points, 11 steps) to 85 s (12 k-points, 14 steps) on 16 vCPUs, summing to 3.0 min.", "r²SCAN+rVV10 single point with band energies, 3 runs (70 atoms, 18 k-points): from 36 s (bands at 96 k-points) to 72 s (bands at 62 k-points) on 16 vCPUs, summing to 2.5 min.", "Together these used 1.9 vCPU-hours."]}}